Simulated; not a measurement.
{"formula": "Sc2MgInN", "space_group": "P4/mmm", "property": "electric field gradients and quadrupole couplings", "method": {"name": "r²SCAN", "program": "dft", "known_error": "In our tests on 74 crystals, 83 quadrupole couplings of various elements lay typically 10% from the measured ones, and within 25% four times in five, though small ones can be far off."}, "notes": ["The gradients are for atoms at rest. Vzz is the tensor's principal value of largest size. A coupling is the size of eQVzz/h, for the isotope's tabulated quadrupole moment Q (Stone, IAEA, INDC(NDS)-0833, 2021).", "Spin–orbit coupling is left out, which can move the gradients at and beside In. In our tests it moved some heavy elements' by next to nothing, and Bi's in Bi₂Se₃ by over half."], "caution": "Some of these results are doubtful; see the notes after them.", "values": {"sites": {"Sc": {"Vzz_1e21_V_per_m2": -7.14, "asymmetry": 0.25, "isotope": "45Sc", "quadrupole_coupling_size_MHz": 38.0, "highest_NQR_line_MHz": 8.09}, "Mg": {"Vzz_1e21_V_per_m2": -2.26, "asymmetry": 0.0, "isotope": "25Mg", "quadrupole_coupling_size_MHz": 10.9, "highest_NQR_line_MHz": 3.27}, "In": {"Vzz_1e21_V_per_m2": -1.33, "asymmetry": 0.0, "Vzz_axis": "along c", "isotope": "115In", "quadrupole_coupling_size_MHz": 24.9, "highest_NQR_line_MHz": 4.14}, "N": {"Vzz_1e21_V_per_m2": 1.93, "asymmetry": 0.0, "isotope": "14N", "quadrupole_coupling_size_MHz": 0.956, "highest_NQR_line_MHz": 0.717}}}, "structure": {"cell": {"a": 4.453, "c": 4.343}, "sites": [["Sc", "2e", 0, 0.5, 0.5], ["Mg", "1a", 0, 0, 0], ["In", "1c", 0.5, 0.5, 0], ["N", "1b", 0, 0, 0.5]], "relaxed_in": "r²SCAN", "starting_structure": "a calculated one from the Alexandria database"}, "ground_state": {"method": "r²SCAN", "program": "dft", "energy_above_hull_meV_per_atom": 65, "magnetic_order": "none"}, "notes_on_the_results": {"notes": ["By Löwdin's projections, In's p orbital along the axis of Vzz holds 1.02 electrons, and the two across it 1.13 each on average. These counts move charge from anions to cations, so they compare only between sites with like neighbours, and to about 0.03 electron. In our tests an imbalance of under 0.2 electron followed the gradient poorly.", "At Sc, Mg and N, a coarser mesh of k-points may change the gradient by up to a quarter, or by 0.04 × 10²¹ V/m² where it is small."]}, "run_times": {"this_property": ["r²SCAN single point with electric field gradients, 2 runs (5 atoms): 12 s (2,000 k-points) and 33 s (4,394 k-points) on 4 vCPUs.", "r²SCAN single point (5 atoms, 1,008 k-points): 7 s on 4 vCPUs (AMD EPYC).", "Together these used 3.5 vCPU-minutes."]}}